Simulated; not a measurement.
{"material": "amorphous SiO₂/largely crystalline HfO₂ with an oxide layer of 50% Mo and 50% Ti", "family": "dipole layers between amorphous silica and largely crystalline hafnia", "design": {"dopant": "Mo", "codopant": "Ti", "share": 50}, "added_cations_1e14_per_cm2": {"Mo": 3.63, "Ti": 3.63}, "method": "Learned potentials made this structure. NEP89 quenched the two films, and PET-MAD relaxed them, and then, with every mass set to 25 u, melted the middle of the stack at 5000 K, held it at 3200 K for 4.5 ps, cooled it to 1400 K in 9 ps and then to 100 K, and relaxed it. r²SCAN at 500 eV (PAW, Γ point, dipole correction) then relaxed it for up to 12 steps, towards 0.12 eV/Å. Atoms tagged 0 stayed where the potentials put them, and those tagged 2 moved as one body. The undoped stacks' and crystalline oxides' values were calculated beforehand in the DFT code, with the same PAW files. A threshold shift is the vacuum step of a blank, which is the same stack with a layer of HfO₂, less this stack's.", "check_against_measurements": "This method missed its check: for six elements, differences between mean shifts were 0.32 V off, where 0.25 was allowed and predicting no change gives 0.44. That supports a large change's direction, and not its size. The other quantities are unchecked. No measured shift was compared for Mo. Measured with Ti alone, in other stacks: about +0.25 V for 1 nm of its oxide (Maeng et al., Applied Physics Letters 96, 082905, 2010).", "limits": "There is no silicon channel, gate metal or fixed charge, and the layer was put at the interface by hand. The potentials have no explicit long-range electrostatics. PET-MAD's energies favour large dipoles more than r²SCAN's do, so it probably exaggerates differences between layers. The slab's free faces can set its gap. The melt's height is fixed by an assumed volume for each oxide, which the added thickness mostly repeats.", "note": "This is one small glass. Its step scatters from glass to glass by 0.6 to 1.2 V, depending on the layer, so only the mean of many is a prediction. A state's shares are as the DFT code divides it among the atoms, and another division would give other shares.", "zero_of_the_shifts": "The blank only adds HfO₂ to HfO₂, which should shift nothing, yet its vacuum step lies 0.26 ± 0.05 V from that of the stack with no layer, for an unknown cause. So the zero of these shifts is unsure by about that much, and those from the blank were mostly more negative than the measured ones.", "threshold_shift_of_all_cells_V": {"mean": -0.268, "standard_error": 0.067, "cells": 127, "mean_from_the_stack_with_no_layer": -0.002}, "r2SCAN": {"vacuum_step_hafnia_less_silica_eV": -1.234, "slab_gap_eV": 1.598, "highest_filled_state_shares": {"Si": 0.0, "O": 0.95, "Hf": 0.05, "Mo": 0.0, "Ti": 0.0}, "lowest_empty_state_shares": {"Si": 0.0, "O": 0.37, "Hf": 0.02, "Mo": 0.58, "Ti": 0.03}, "threshold_shift_V": -0.013, "largest_force_left_eV_per_angstrom": 0.106, "dopants": {"Mo": {"effective_coordination_number": 3.72, "oxygen_bond_angstrom": 1.78, "share_of_its_oxygens_on_Si": 0.12, "share_of_its_oxygens_on_Hf": 0.47}, "Ti": {"effective_coordination_number": 4.67, "oxygen_bond_angstrom": 1.891, "share_of_its_oxygens_on_Si": 0.1, "share_of_its_oxygens_on_Hf": 0.75}}, "Si_O_Si_bridges": 45, "oxygens_on_one_Si": 7, "O_O_bonds": 0}, "structure_from_the_learned_potentials": {"cell_angstrom": [10.5, 10.5, 30.0], "elements": "Si O O O O O O Si O Si O O Si O Si Si O O O O O O O Si O Si Si Si O Si O O Si O Si O O O Si Si O O O O O O Si Si O O O O O O Si Si O O O O O Si Si O O O O Si O Si O Si Hf O O Hf O O Hf Hf Hf O O Hf O O Hf O O O O O O Hf Hf O O Hf O O O O O O O O Hf O O Hf O O Hf Hf O O Hf O O O O O O Hf O Hf O O O Hf O O O Hf Hf Hf Hf O O O O O Hf Hf O O O Mo O O O Mo O O O O O O Ti Mo O Mo O O O Ti O O Ti O Ti O", "tags": "1110101010101110100110010101011000111110100101100001110011010011010000012111122211122211212122121112111211122212212212112221211112122121212122221111111111111111111111111111", "positions_angstrom": [[4.775, 1.989, 13.563], [2.552, 10.088, 11.38], [6.104, 1.517, 16.619], [4.388, 4.452, 6.237], [2.991, 7.428, 11.317], [7.135, 4.186, 6.17], [2.05, 2.177, 11.969], [8.097, 5.47, 6.546], [8.126, 1.963, 11.95], [2.338, 1.19, 5.981], [6.651, 1.571, 9.907], [5.652, 2.505, 7.614], [5.711, 6.273, 9.211], [8.145, 4.146, 10.56], [8.727, 3.475, 11.93], [0.326, 8.301, 8.606], [8.709, 8.094, 11.926], [5.387, 7.601, 8.215], [7.51, 8.94, 7.148], [7.155, 9.796, 10.825], [4.07, 5.905, 12.96], [2.685, 3.723, 7.949], [7.8, 0.941, 7.739], [1.297, 3.394, 11.202], [9.202, 10.196, 5.593], [7.786, 0.843, 10.837], [0.176, 9.542, 5.924], [3.426, 5.89, 11.41], [9.549, 5.746, 5.845], [3.084, 1.116, 11.296], [10.193, 6.15, 13.215], [5.148, 8.707, 5.953], [6.307, 1.23, 8.386], [0.181, 9.492, 7.538], [1.971, 8.626, 11.041], [8.144, 10.006, 15.426], [9.405, 8.381, 9.418], [4.562, 5.829, 10.268], [8.429, 5.53, 9.748], [5.132, 10.328, 6.209], [7.974, 4.866, 16.189], [1.743, 5.409, 6.009], [5.978, 4.854, 8.451], [2.269, 4.749, 11.281], [0.517, 6.892, 7.816], [3.316, 1.628, 9.749], [4.382, 4.792, 14.452], [0.481, 6.482, 6.242], [0.49, 7.967, 5.456], [2.345, 2.781, 5.524], [3.814, 0.568, 5.664], [7.146, 6.545, 9.943], [1.633, 8.601, 9.465], [10.36, 3.544, 11.885], [2.765, 4.144, 6.379], [6.256, 7.944, 6.884], [9.747, 6.111, 10.563], [8.348, 7.167, 14.763], [8.501, 5.274, 8.121], [4.436, 1.242, 12.166], [6.557, 0.323, 5.546], [7.849, 10.387, 6.477], [8.662, 9.127, 10.666], [0.655, 8.167, 11.829], [1.267, 0.123, 5.352], [1.073, 2.889, 9.663], [5.297, 0.058, 7.835], [2.272, 2.344, 8.695], [1.971, 1.234, 7.565], [5.749, 4.013, 7.06], [7.004, 6.656, 6.265], [9.97, 7.048, 11.92], [9.904, 2.087, 24.213], [4.677, 2.553, 18.755], [9.2, 5.828, 19.045], [8.02, 7.37, 18.998], [5.981, 8.606, 14.966], [3.506, 3.835, 24.64], [2.064, 7.334, 23.118], [4.655, 5.584, 24.206], [6.255, 5.343, 16.762], [1.145, 8.983, 15.914], [9.111, 0.649, 17.646], [9.902, 5.586, 24.222], [5.904, 5.585, 22.621], [5.946, 0.334, 24.587], [0.59, 2.229, 20.53], [1.959, 3.764, 20.889], [8.754, 7.337, 24.648], [4.998, 4.007, 15.922], [8.758, 0.343, 24.648], [1.769, 0.234, 20.95], [8.755, 3.834, 24.643], [4.653, 9.081, 24.212], [2.996, 0.119, 19.1], [0.654, 9.079, 22.636], [3.804, 1.704, 14.802], [8.515, 4.016, 19.492], [9.818, 0.571, 20.27], [0.697, 3.837, 24.586], [6.986, 7.264, 20.764], [1.419, 8.963, 18.727], [10.093, 3.009, 18.414], [3.182, 9.083, 22.824], [1.684, 7.54, 20.928], [0.264, 6.42, 15.939], [2.93, 7.269, 19.432], [8.433, 2.087, 22.824], [0.698, 0.336, 24.586], [7.319, 7.336, 23.114], [8.342, 4.167, 13.334], [3.506, 7.334, 24.639], [9.905, 9.085, 24.223], [5.474, 5.5, 20.572], [8.432, 9.088, 22.837], [3.178, 5.584, 22.823], [4.127, 2.159, 16.714], [0.661, 2.085, 22.631], [4.579, 0.408, 20.4], [7.062, 0.295, 21.001], [0.652, 5.589, 22.634], [3.185, 2.083, 22.829], [5.947, 3.841, 24.586], [5.822, 2.113, 20.455], [3.507, 0.332, 24.642], [0.439, 9.183, 20.587], [8.794, 2.28, 15.475], [6.826, 7.351, 17.159], [5.486, 8.217, 12.275], [7.32, 0.337, 23.12], [1.95, 6.584, 17.666], [8.431, 5.587, 22.833], [5.946, 7.331, 24.582], [9.395, 5.098, 14.731], [7.317, 3.837, 23.114], [5.6, 9.072, 20.479], [4.653, 2.084, 24.219], [9.684, 3.564, 20.901], [5.907, 2.091, 22.636], [9.259, 8.186, 17.239], [0.696, 7.336, 24.596], [5.907, 9.08, 22.629], [2.068, 3.834, 23.114], [2.069, 0.333, 23.115], [6.56, 5.304, 18.773], [2.825, 5.003, 14.981], [3.793, 5.432, 19.229], [0.577, 7.878, 17.013], [9.203, 8.675, 19.887], [7.022, 3.937, 20.951], [7.5, 2.041, 19.214], [7.574, 8.34, 15.734], [3.442, 0.438, 17.282], [2.1, 1.983, 19.153], [3.339, 8.543, 13.978], [4.782, 3.618, 13.386], [4.524, 3.695, 20.892], [0.252, 3.933, 15.801], [8.184, 0.265, 19.418], [10.0, 2.009, 16.86], [0.946, 1.314, 16.377], [4.759, 7.689, 13.691], [9.298, 0.169, 10.595], [5.337, 6.123, 14.942], [4.092, 8.835, 19.01], [7.264, 1.226, 15.376], [2.677, 3.771, 17.414], [4.489, 7.283, 20.845], [1.729, 4.935, 16.399], [6.94, 9.365, 18.933], [3.19, 3.604, 19.485], [6.288, 1.453, 13.911]]}, "structure_after_r2SCAN": {"cell_angstrom": [10.5, 10.5, 30.0], "elements": "Si O O O O O O Si O Si O O Si O Si Si O O O O O O O Si O Si Si Si O Si O O Si O Si O O O Si Si O O O O O O Si Si O O O O O O Si Si O O O O O Si Si O O O O Si O Si O Si Hf O O Hf O O Hf Hf Hf O O Hf O O Hf O O O O O O Hf Hf O O Hf O O O O O O O O Hf O O Hf O O Hf Hf O O Hf O O O O O O Hf O Hf O O O Hf O O O Hf Hf Hf Hf O O O O O Hf Hf O O O Mo O O O Mo O O O O O O Ti Mo O Mo O O O Ti O O Ti O Ti O", "tags": "1110101010101110100110010101011000111110100101100001110011010011010000012111122211122211212122121112111211122212212212112221211112122121212122221111111111111111111111111111", "positions_angstrom": [[4.779, 1.952, 13.494], [2.524, 10.087, 11.375], [6.047, 1.434, 16.54], [4.388, 4.452, 6.237], [2.969, 7.416, 11.316], [7.135, 4.186, 6.17], [2.059, 2.175, 11.954], [8.097, 5.47, 6.546], [8.135, 1.94, 11.938], [2.338, 1.19, 5.981], [6.656, 1.559, 9.906], [5.652, 2.505, 7.614], [5.703, 6.272, 9.205], [8.151, 4.124, 10.532], [8.719, 3.454, 11.902], [0.326, 8.301, 8.606], [8.707, 8.082, 11.921], [5.387, 7.601, 8.215], [7.51, 8.94, 7.148], [7.163, 9.785, 10.834], [4.048, 5.863, 12.915], [2.685, 3.723, 7.949], [7.8, 0.941, 7.739], [1.285, 3.379, 11.189], [9.202, 10.196, 5.593], [7.792, 0.827, 10.824], [0.176, 9.542, 5.924], [3.399, 5.875, 11.373], [9.549, 5.746, 5.845], [3.076, 1.104, 11.27], [10.191, 6.118, 13.186], [5.148, 8.707, 5.953], [6.307, 1.23, 8.386], [0.181, 9.492, 7.538], [1.96, 8.622, 11.034], [8.127, 9.93, 15.387], [9.404, 8.368, 9.415], [4.538, 5.83, 10.24], [8.42, 5.522, 9.742], [5.132, 10.328, 6.209], [7.94, 4.799, 16.136], [1.743, 5.409, 6.009], [5.978, 4.854, 8.451], [2.24, 4.742, 11.246], [0.517, 6.892, 7.816], [3.318, 1.628, 9.734], [4.348, 4.736, 14.4], [0.481, 6.482, 6.242], [0.49, 7.967, 5.456], [2.345, 2.781, 5.524], [3.814, 0.568, 5.664], [7.133, 6.525, 9.955], [1.635, 8.595, 9.46], [10.353, 3.524, 11.886], [2.765, 4.144, 6.379], [6.256, 7.944, 6.884], [9.738, 6.102, 10.551], [8.336, 7.108, 14.708], [8.501, 5.274, 8.121], [4.449, 1.21, 12.099], [6.557, 0.323, 5.546], [7.849, 10.387, 6.477], [8.669, 9.118, 10.664], [0.643, 8.164, 11.82], [1.267, 0.123, 5.352], [1.06, 2.87, 9.655], [5.297, 0.058, 7.835], [2.272, 2.344, 8.695], [1.971, 1.234, 7.565], [5.749, 4.013, 7.06], [7.004, 6.656, 6.265], [9.966, 7.035, 11.907], [9.788, 1.96, 24.128], [4.613, 2.452, 18.671], [9.131, 5.727, 18.988], [7.947, 7.26, 18.933], [5.972, 8.555, 14.882], [3.39, 3.708, 24.554], [1.948, 7.207, 23.032], [4.538, 5.456, 24.12], [6.215, 5.26, 16.692], [1.081, 8.914, 15.838], [9.121, 0.542, 17.606], [9.786, 5.459, 24.136], [5.788, 5.458, 22.536], [5.83, 0.206, 24.502], [0.502, 2.12, 20.447], [1.866, 3.641, 20.806], [8.638, 7.21, 24.563], [4.946, 3.932, 15.854], [8.642, 0.216, 24.562], [1.684, 0.115, 20.856], [8.639, 3.707, 24.558], [4.537, 8.954, 24.126], [2.917, 0.002, 19.011], [0.538, 8.952, 22.551], [3.794, 1.635, 14.714], [8.441, 3.909, 19.421], [9.73, 0.457, 20.232], [0.581, 3.71, 24.501], [6.896, 7.156, 20.683], [1.326, 8.865, 18.634], [10.03, 2.94, 18.341], [3.066, 8.956, 22.738], [1.586, 7.427, 20.84], [0.222, 6.364, 15.869], [2.849, 7.147, 19.37], [8.317, 1.96, 22.739], [0.582, 0.209, 24.501], [7.203, 7.209, 23.029], [8.297, 4.145, 13.294], [3.39, 7.207, 24.553], [9.789, 8.958, 24.138], [5.381, 5.381, 20.494], [8.316, 8.961, 22.752], [3.062, 5.457, 22.737], [4.059, 2.06, 16.636], [0.544, 1.958, 22.545], [4.492, 0.296, 20.305], [6.965, 0.173, 20.911], [0.536, 5.462, 22.549], [3.069, 1.956, 22.744], [5.831, 3.714, 24.501], [5.745, 1.996, 20.367], [3.39, 0.205, 24.557], [0.352, 9.076, 20.514], [8.73, 2.207, 15.447], [6.782, 7.263, 17.075], [5.449, 8.182, 12.223], [7.204, 0.21, 23.034], [1.883, 6.502, 17.596], [8.315, 5.46, 22.748], [5.83, 7.204, 24.497], [9.371, 5.048, 14.681], [7.201, 3.71, 23.029], [5.512, 8.958, 20.39], [4.537, 1.957, 24.133], [9.592, 3.439, 20.828], [5.791, 1.964, 22.55], [9.203, 8.111, 17.172], [0.58, 7.209, 24.51], [5.791, 8.953, 22.544], [1.952, 3.707, 23.028], [1.953, 0.206, 23.03], [6.493, 5.214, 18.702], [2.789, 4.956, 14.918], [3.708, 5.315, 19.166], [0.521, 7.812, 16.945], [9.109, 8.587, 19.806], [6.927, 3.82, 20.86], [7.434, 1.922, 19.139], [7.548, 8.27, 15.68], [3.406, 0.333, 17.202], [2.022, 1.873, 19.063], [3.339, 8.514, 13.951], [4.767, 3.58, 13.323], [4.429, 3.567, 20.818], [0.214, 3.867, 15.732], [8.117, 0.139, 19.351], [9.96, 1.919, 16.801], [0.924, 1.276, 16.295], [4.741, 7.641, 13.644], [9.304, 0.159, 10.579], [5.298, 6.066, 14.892], [4.002, 8.717, 18.936], [7.222, 1.137, 15.312], [2.616, 3.678, 17.332], [4.4, 7.169, 20.771], [1.684, 4.859, 16.333], [6.859, 9.255, 18.845], [3.111, 3.484, 19.41], [6.293, 1.422, 13.831]]}, "run_times": ["melt and quench of 2 cells with the learned potential PET-MAD, 64 runs (172 atoms): 2,129 to 6,232 s each on 4 vCPUs (AMD EPYC, Intel Xeon).", "r²SCAN relaxation, 128 runs (172 atoms): 163 to 1,168 s each on 16 vCPUs (AMD EPYC, Intel Xeon).", "HSE06 single point, 4 runs (172 atoms): 788 to 1,011 s each on 16 vCPUs (AMD EPYC)."]}